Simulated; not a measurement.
{"formula": "Ni2RhIr2", "space_group": "P-3m1", "property": "electric field gradients and quadrupole couplings", "method": {"name": "r²SCAN", "program": "our DFT code", "known_error": "These runs use our DFT code's usual PAW data, as the ground state did."}, "notes": ["The gradients are for atoms at rest. Vzz is the tensor's principal value of largest size. A coupling is the size of eQVzz/h, for the isotope's tabulated quadrupole moment Q (Stone, IAEA, INDC(NDS)-0833, 2021).", "Spin–orbit coupling is left out, which can move the gradients at and beside Ir. In our tests it moved some heavy elements' by next to nothing, and Bi's in Bi₂Se₃ by over half.", "The gradients are those of the magnetic state, whose order, uneven filling of the orbitals or slight distortion can give a site a gradient or an asymmetry that the structure's symmetry forbids. Where it makes a site's atoms differ, the largest is given. An NQR line leaves out the hyperfine field of that order, which would split it.", "The remaining notes are on the crystal's structure and ground state.", "r²SCAN can give a metal moments that are too large, or that the real one lacks, and can choose the wrong order."], "caution": "Some of these results are doubtful; see the notes after them.", "structure": {"cell": {"a": 2.667, "c": 10.498}, "sites": [["Ni", "2d", "1/3", "2/3", 0.4076], ["Rh", "1a", 0, 0, 0], ["Ir", "2d", "1/3", "2/3", 0.787]], "relaxed_in": "r²SCAN", "starting_structure": "a calculated one from the Alexandria database"}, "values": {"sites": {"Ni": {"Vzz_1e21_V_per_m2": -0.59, "asymmetry": 0.0, "isotope": "61Ni", "quadrupole_coupling_size_MHz": 2.3, "highest_NQR_line_MHz": 1.15}, "Rh": {"Vzz_1e21_V_per_m2": -0.69, "asymmetry": 0.0}, "Ir": {"Vzz_1e21_V_per_m2": 5.52, "asymmetry": 0.0, "Vzz_axis": "along c", "isotope": "191Ir", "quadrupole_coupling_size_MHz": 109, "highest_NQR_line_MHz": 54.4}}}, "ground_state": {"method": "r²SCAN", "program": "our DFT code", "energy_above_hull_meV_per_atom": 76, "magnetic_order": "ferromagnetic"}, "notes_on_the_results": {"notes": ["By Löwdin's projections in our DFT code, Ir's d orbitals hold 7.91 electrons, and dxy + dx²−y² − (dxz + dyz)/2 − dz² is −0.12, with z along the axis of Vzz. These counts move charge from anions to cations, so they compare only between sites with like neighbours, and to about 0.03 electron. A positive imbalance makes Vzz more positive, but uneven p orbitals, which aren't counted, often outweigh it.", "The gradient at Ir is less sure than the known error says.", "The gradient at Ni is less sure than the known error says. In our repeats of gradients over 0.3 × 10²¹ V/m² that passed our other checks, our DFT code's and VASP's sizes differed by over a quarter at 17 of 48 sites of Ni, against 4% of the sites of most other elements.", "At Ni and Rh, a coarser mesh of k-points may change the gradient by up to a quarter, or by 0.04 × 10²¹ V/m² where it is small."]}, "run_times": {"this_property": ["Our DFT code, r²SCAN single point with electric field gradients (5 atoms, 7,200 k-points, spin-polarised): 55 s on 16 vCPUs (Intel Xeon).", "Our DFT code, r²SCAN single point with electric field gradients on a coarser k-mesh as a check (5 atoms, 3,042 k-points, spin-polarised): 79 s on 4 vCPUs (Intel Xeon).", "Our DFT code, r²SCAN single point (5 atoms, 2,304 k-points, spin-polarised): 2.5 min on 4 vCPUs (Intel Xeon).", "Together these used 30 vCPU-minutes."]}}